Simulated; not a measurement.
{"formula": "CeIr2", "space_group": "Fd-3m", "property": "relaxed structure and ground state", "method": {"name": "HSEsol", "program": "dft", "in_general": "The crystal is relaxed with density functional theory in a plane-wave PAW code, using HSEsol, a hybrid of PBEsol with a quarter of exact exchange at short range, with spin. DFT starts from a learned potential's guess (PET-MAD or PET-OMat) where that lies near the starting structure, and from the starting structure too where the guess goes far. A few collinear magnetic orders are tried wherever a moment survives, and the relaxation keeps the starting symmetry unless such an order lowers it. All this is at 0 K, for perfectly ordered crystals, without zero-point energy, spin–orbit coupling, a Hubbard U or long-range dispersion forces. Here r²SCAN relaxes each crystal first and searches its magnetic orders. HSEsol then relaxes it again on a coarser k-mesh, and its energy is corrected to the usual mesh by the change that r²SCAN shows between the two. In HSE06, where we tested it, that leaves an error of about 2 meV per atom in an insulator, and up to 20 in a metal. Where both functionals give a crystal no moments and a gap of over 0.15 eV, and r²SCAN shows that the coarser mesh displaces its structure, that is corrected in the same way.", "caveats": ["Elemental Ce has several states of the f electrons in HSEsol, and we haven't checked that the lowest is found. So a formation energy is less sure than usual.", "HSEsol keeps HSE06's screening length, which HSE06's authors chose partly by its agreement with 13 solids' measured band gaps."]}, "notes": ["Ce's 4f electrons are in the valence. Functionals often place such levels poorly, and we haven't tested HSEsol on them.", "HSEsol began from r²SCAN's result, and ran on a coarser k-mesh. Its energy is corrected to the usual mesh by the change that r²SCAN shows between the two, which in a metal leaves it uncertain by 5 to 20 meV per atom.", "Elemental Ce has several states of the f electrons in HSEsol, and we haven't checked that the lowest is found. So a formation energy is less sure than usual."], "structure": {"origin_choice": 2, "cell": {"a": 7.573}, "sites": [["Ce", "8a", 0.125, 0.125, 0.125], ["Ir", "16d", 0.5, 0.5, 0.5]], "relaxed_in": "HSEsol", "starting_structure": "a calculated one from the Materials Project", "before_relaxation": {"space_group": "Fd-3m", "origin_choice": 2, "cell": {"a": 7.595}, "sites": [["Ce", "8a", 0.125, 0.125, 0.125], ["Ir", "16d", 0.5, 0.5, 0.5]]}}, "values": {"volume_Å3_per_atom": 18.09, "density_g_per_cm3": 16.05, "formation_energy_eV_per_atom": -0.836, "band_gap_eV": 0.0, "magnetic_order": "ferromagnetic", "net_spin_moment_μB_per_formula_unit": 0.97, "largest_atomic_spin_moment_μB": 1.0}, "notes_on_the_results": {"notes": ["Relaxed CeIr₂: space group Fd-3m, 6 atoms in the primitive cell, 18.09 Å³ per atom, 16.05 g/cm³", "Neighbours: Ce has 12 Ir at 3.14 Å and 4 Ce at 3.28 Å. Ir has 6 Ir at 2.68 Å and 6 Ce at 3.14 Å [icosahedron].", "Formation energy: −0.836 eV per atom, from fcc Ce (space group Fm-3m, ferromagnetic in the lowest state that our search found in HSEsol) and fcc Ir (space group Fm-3m).", "Magnetism: ferromagnetic, with a net moment of 0.97 μB per formula unit (μ₀M = 0.209 T). The moments within atomic spheres, whose radii are about 0.4 of each atom's shortest bond and so grow with it, are Ce 1.00, Ir −0.04 μB. This order is the lowest that a search in r²SCAN found from six collinear starts. In r²SCAN itself, the state without moments lies 3.5 meV per Ce above parallel spins.", "The d or f electrons can settle in several states. Started with a U on them, they end 164 meV per atom lower than from the usual start, before HSEsol moves any atom, and that state is given. The U itself isn't in the result.", "r²SCAN had relaxed the crystal to 18.18 Å³ per atom.", "Band gap (HSEsol): none, so it is a metal."]}, "run_times": {"this_calculation": ["r²SCAN single point, 15 runs: from 5 s (6 atoms, 7×7×7 k-mesh, light settings) to 3.2 min (6 atoms, 7×7×7 k-mesh, spin-polarised, light settings) on 4 vCPUs, summing to 17 min.", "r²SCAN single point (12 atoms, 216 k-points, spin-polarised, light settings): 46 s on 16 vCPUs (AMD EPYC).", "r²SCAN relaxation, 3 runs (6 atoms, 7×7×7 k-mesh): from 17 s (4 steps) to 56 s (spin-polarised, 4 steps) on 4 vCPUs (AMD EPYC), summing to 97 s.", "HSEsol single point, 3 runs (6 atoms, 5×5×5 k-mesh): from 26 s to 83 s (spin-polarised) on 16 vCPUs, summing to 2.3 min.", "PBEsol+U single point, 2 runs (6 atoms, 3×3×3 k-mesh, spin-polarised): 3 to 6 s each on 4 vCPUs.", "PBEsol+U search for the lowest filling of the orbitals (6 atoms, 3×3×3 k-mesh, spin-polarised, light settings): 48 s on 4 vCPUs (Intel Xeon).", "HSEsol relaxation (6 atoms, 5×5×5 k-mesh, spin-polarised, 4 steps): 1.8 min on 16 vCPUs (Intel Xeon).", "Together these used 2.6 vCPU-hours."]}}